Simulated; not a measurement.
{"formula": "Sc4Sb3", "space_group": "I-43d", "property": "a calculation that gave no result", "of": {"calculation": "magnetocrystalline anisotropy", "settings": {"functional": "r2SCAN", "self-consistent": false}}, "method": {"name": "magnetocrystalline anisotropy, for the crystal as relaxed in r²SCAN", "program": "dft"}, "notes": ["The remaining notes are on the crystal's structure and ground state.", "r²SCAN can give a metal moments that are too large, or that the real one lacks, and can choose the wrong order."], "structure": {"cell": {"a": 8.716}, "sites": [["Sc", "16c", 0.0773, 0.0773, 0.0773], ["Sb", "12a", 0.375, 0, 0.25]], "relaxed_in": "r²SCAN", "starting_structure": "a calculated one, made by putting other elements into a structure from the Materials Project or the Crystallography Open Database and relaxing it with the learned potential PET-OMat"}, "ground_state": {"method": "r²SCAN", "program": "dft", "energy_above_hull_meV_per_atom": 16, "magnetic_order": "ferromagnetic"}, "notes_on_the_results": {"notes": ["No orbital moments are given, since the spins' response to spin–orbit coupling could not be solved. By its cubic symmetry the crystal has no anisotropy of second order."]}, "run_times": {"this_calculation": ["r²SCAN single point with force-theorem magnetic anisotropy, stopped by an error (14 atoms, 5×5×5 k-mesh, spin-polarised): 83 s on 16 vCPUs (Intel Xeon)."]}}